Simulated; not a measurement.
{"formula": "CdTe", "space_group": "F-43m", "property": "orbital make-up of the electronic states", "method": {"name": "r²SCAN+rVV10, with Löwdin's projections of the states", "program": "our DFT code", "known_error": "In our tests on 61 crystals, our DFT code and VASP agreed within 0.05 eV on a centre and 1 point on a share nine times in ten, but another choice of orbitals often changes a share by 10 to 60% of itself, and typically moves a centre by 0.1 eV, or by 0.3 for an early metal's d and 0.7 for a metal's p."}, "notes": ["Our DFT code projects the states on free atoms' orbitals, made orthogonal by Löwdin's method, and our own script averages over energy, so counts and shares are approximate.", "A shell's centre is the mean energy of the middle 80% of its filled states, over all its element's atoms, and its marks are the means around their 10% and 90% points. Its count includes its share of the bonds, so a formally empty shell has one too.", "In our tests against measurement (in arXiv:1505.05245 and arXiv:2007.11150), r²SCAN put the d states of Zn and Cd 1.6 to 3.2 eV too high.", "Energies are from the valence-band top, and states are counted down to −17 eV. A shell may have gaps between its marks, so its centre is a mean and needn't be a level. Weight in a distant band can pull a mark far out, and the centre too.", "The shares of the highest filled and the lowest empty state are means over any states that are degenerate with them. Those within 0.3 eV can differ, since a flatter band nearby can outweigh that state.", "These states are calculated without spin–orbit coupling, which would split Te 5p.", "The remaining notes are on the crystal's structure and ground state.", "Without spin–orbit coupling, a narrow gap in r²SCAN+rVV10 of a compound of Sb, Te, Hg or Tl can be too wide as well as too narrow.", "With spin–orbit coupling a gap in r²SCAN+rVV10 is usually too narrow, so it needn't be nearer the real one than the gap without."], "caution": "Some of these results are doubtful; see the notes after them.", "structure": {"cell": {"a": 6.52}, "sites": [["Cd", "4a", 0, 0, 0], ["Te", "4c", 0.25, 0.25, 0.25]], "relaxed_in": "r²SCAN+rVV10", "starting_structure": "a measured one from the Crystallography Open Database"}, "values": {"filled_shells": {"Cd 4d": {"electrons_per_atom": 10.0, "centre_eV": -8.31, "lower_mark_eV": -8.5, "upper_mark_eV": -7.9}, "Te 5s": {"electrons_per_atom": 1.9, "centre_eV": -10.76, "lower_mark_eV": -11.2, "upper_mark_eV": -7.3}, "Te 5p": {"electrons_per_atom": 5.1, "centre_eV": -1.99, "lower_mark_eV": -4.3, "upper_mark_eV": -0.7}}, "shares_within_0.3_eV_of_the_valence_band_top_percent": {"Te 5p": 93, "Cd 4d": 4, "the rest": 3}, "shares_within_0.3_eV_of_the_conduction_band_bottom_percent": {"Te 5s": 25, "Te 5p": 10, "the rest": 65}, "shares_of_the_highest_filled_state_percent": {"Te 5p": 94, "Cd 4d": 4, "the rest": 2}, "shares_of_the_lowest_empty_state_percent": {"Te 5s": 29, "the rest": 71}}, "ground_state": {"method": "r²SCAN+rVV10", "program": "our DFT code", "energy_above_hull_meV_per_atom": 0, "magnetic_order": "none"}, "notes_on_the_results": {"notes": ["At the conduction-band bottom the band is so light that few k-points lie near it, so the shares within 0.3 eV of it may be off by 10 points.", "The rest of the states lies in shells that aren't named, such as most elements' outer s, or in no orbital, as between the atoms. At the conduction-band bottom it is so large that the named shells are a poor description. Most metals' empty p shells aren't projected on, so their neighbours' counts and shares take in part of that weight."]}, "run_times": {"this_property": ["Our DFT code, r²SCAN+rVV10 single point with density of states (2 atoms, 7×7×7 k-mesh, 15×15×15 k-mesh for the density of states): 7 s on 4 vCPUs (AMD EPYC)."]}}